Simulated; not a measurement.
{"material": "amorphous As₄₄In₁₈S₃₈", "family": "infrared chalcogenide glasses", "design": {"base": "As", "second": "S", "second_percent": 38, "third": "In", "third_percent": 18, "fourth": null, "fourth_percent": 0}, "nominal_atomic_percent": {"As": 44.0, "In": 18.0, "S": 38.0}, "method": "One cell of this glass, which learned potentials quenched from the melt and DFT then relaxed. One cell's values scatter about the glass's. The melts were cooled under a load, which was chosen to bring six trial glasses near their measured densities. So fast a quench leaves more disorder than a real glass has, and the composition may really crystallise or unmix. VASP then calculated the cells in r²SCAN+rVV10 at one k-point, without spin. A cell counts as relaxed if no force is over 0.15 eV/Å. A learned potential proposes how the ions follow a strain or a field, and directions in which it slides are pinned. That can leave one cell's modulus a fifth too high. The moduli are Voigt's averages, an upper bound. Neighbours are counted within 0.4 Å of the sum of their covalent radii but not across four-membered rings, and their means are over the atoms. The mean bond length averages each kind of bond's median. The formation energy is from the elements' crystals and molecules, whose runs had their own cutoff and k-meshes, with no correction. The electrons' responses are plain r²SCAN's. The spectrum is of independent electrons on a finer mesh, with the empty bands raised by HSE06's shift. Tauc's line is fitted where α is 100,000 to 400,000 per cm. The index is at 1550 nm, from that spectrum alone. The index leaves out the defects' absorption, below the Tauc gap or under 0.25 eV in r²SCAN. A nearly gapless cell's index can be a fifth from the others'.", "check_against_measurements": {"summary": "Against measurements on chalcogenide films and glasses, this method's mean error, and its root-mean-square error in a change, were: density 3% low and 4% (32 cases, and 1 with no value); Young's modulus 14% low and 20% (32 cases); index 7% high and 11% (18 cases); dielectric constant κ 4% high and 24% (8 cases, and 2 with no value); Tauc gap 22% low and 29% (27 cases). Over amorphous materials of all sorts, they were 1% high and 2% for 50 bond lengths, and 1% high and 13% for 53 coordination numbers. Between like materials the Tauc gap did no better than predicting no change. There were too few cases to judge dielectric constant κ. No formation energy or thermal conductivity was compared.", "properties": {"density": {"bar": "met", "least_change_taken_as_resolved": "10%"}, "Young's modulus": {"bar": "missed, with an error in a change of 20%, against a bar of 13% and 44% for predicting no change", "least_change_taken_as_resolved": "22%"}, "refractive index": {"bar": "missed, with an error in a change of 11%, against a bar of 3.5% and 22% for predicting no change", "least_change_taken_as_resolved": "13%"}, "mean bond length": {"bar": "missed, with an error in a change of 2.7% among films, against a bar of 2% and 22% for predicting no change", "least_change_taken_as_resolved": "4%"}, "mean coordination number": {"bar": "missed, with an error in a change of 13% (15% among films), against a bar of 10% and 69% for predicting no change", "least_change_taken_as_resolved": "17%"}}, "failed": {"Tauc gap, between like materials": "an error in a change of 29%, against a bar of 9% and 24% for predicting no change"}}, "atoms_in_the_cell": {"As": 44, "In": 18, "S": 38}, "density_g_per_cm3": 4.368, "youngs_modulus_gpa": 30.409, "mean_coordination": 3.26, "mean_bond_length_angstrom": 2.511, "formation_energy_ev_per_atom": -0.224, "static_dielectric_constant": 14.885, "refractive_index": 3.031, "tauc_gap_ev": 1.347, "bulk_modulus_gpa": 24.105, "shear_modulus_gpa": 11.789, "electronic_dielectric_constant": 8.726, "hse06_gap_between_levels_at_gamma_ev": 1.34, "failures": [], "structure_from_the_learned_potential": {"cubic_cell_side_angstrom": 13.461, "positions_angstrom": {"As": [[13.029, 7.085, 6.612], [5.461, 1.442, 8.409], [9.722, 0.967, 4.784], [0.242, 4.023, 8.234], [4.609, 11.949, 5.845], [1.42, 4.374, 10.378], [8.045, 12.527, 8.316], [3.229, 2.669, 10.277], [13.053, 1.119, 9.684], [12.886, 3.572, 1.762], [10.871, 9.316, 2.667], [3.045, 6.544, 8.327], [7.171, 0.674, 9.96], [4.32, 7.724, 6.522], [0.093, 12.122, 9.732], [13.285, 1.32, 5.814], [13.388, 4.148, 4.094], [9.649, 3.059, 3.473], [8.247, 9.644, 10.082], [9.804, 9.212, 8.274], [11.01, 2.05, 1.684], [1.221, 1.848, 1.942], [0.006, 9.588, 2.72], [10.478, 1.205, 9.816], [13.406, 2.751, 11.577], [5.629, 12.791, 11.354], [11.938, 8.792, 9.345], [2.223, 8.796, 9.046], [1.155, 1.774, 7.843], [11.843, 6.435, 8.676], [11.399, 0.056, 3.161], [7.034, 11.206, 12.61], [6.557, 10.554, 8.424], [7.025, 1.896, 6.508], [11.106, 2.257, 6.418], [11.081, 4.366, 5.032], [3.604, 3.034, 12.668], [9.547, 6.843, 7.726], [4.013, 9.987, 4.402], [10.964, 9.427, 5.197], [0.209, 9.275, 7.635], [1.489, 5.533, 6.734], [1.689, 1.579, 12.94], [5.245, 3.765, 9.335]], "In": [[9.633, 7.181, 13.248], [13.049, 6.42, 0.948], [6.105, 7.253, 2.374], [1.142, 12.003, 4.779], [4.99, 1.13, 3.42], [3.0, 7.917, 12.815], [7.58, 9.319, 6.235], [5.295, 1.1, 13.267], [8.439, 10.792, 2.86], [8.838, 4.211, 11.252], [12.547, 9.17, 11.999], [6.344, 6.469, 12.261], [7.431, 4.029, 1.695], [2.8, 5.605, 2.2], [2.134, 12.407, 12.258], [4.031, 11.071, 1.958], [6.477, 5.151, 5.583], [9.462, 12.249, 12.669]], "S": [[3.629, 0.076, 1.576], [10.345, 9.811, 12.851], [4.291, 6.218, 4.836], [6.391, 7.14, 7.27], [8.483, 6.65, 10.879], [11.851, 6.587, 12.22], [10.46, 1.002, 12.049], [6.547, 11.657, 1.317], [0.499, 8.85, 0.689], [7.41, 8.162, 0.444], [1.195, 8.054, 10.919], [3.715, 7.96, 1.88], [6.288, 12.742, 4.599], [0.605, 11.703, 2.346], [4.642, 7.572, 11.033], [6.39, 3.681, 11.313], [3.533, 10.555, 13.027], [8.003, 3.84, 7.052], [9.365, 4.51, 0.216], [9.44, 11.641, 9.905], [6.866, 1.644, 1.71], [10.509, 3.441, 9.695], [5.295, 2.8, 5.322], [3.045, 0.062, 5.259], [1.921, 9.73, 5.247], [9.61, 7.573, 5.507], [1.792, 5.647, 13.387], [9.683, 12.766, 1.857], [13.14, 11.775, 11.951], [2.933, 3.118, 2.722], [6.733, 9.277, 3.869], [2.306, 12.297, 9.756], [9.428, 11.091, 5.239], [5.39, 5.18, 0.828], [7.735, 5.726, 3.51], [0.588, 6.232, 3.431], [12.774, 12.634, 6.297], [10.786, 7.141, 2.21]]}}, "structure_relaxed_by_dft": {"cubic_cell_side_angstrom": 13.576, "positions_angstrom": {"As": [[13.172, 7.12, 6.696], [5.581, 1.399, 8.549], [9.814, 1.007, 4.772], [0.219, 4.07, 8.378], [4.695, 12.07, 5.826], [1.484, 4.419, 10.486], [8.212, 12.655, 8.44], [3.264, 2.64, 10.361], [13.125, 1.162, 9.869], [13.039, 3.597, 1.785], [10.964, 9.458, 2.634], [3.067, 6.554, 8.403], [7.285, 0.656, 10.124], [4.293, 7.721, 6.49], [0.053, 12.275, 9.89], [13.348, 1.365, 5.892], [13.492, 4.173, 4.139], [9.782, 3.081, 3.393], [8.428, 9.759, 10.141], [9.949, 9.291, 8.306], [11.165, 2.074, 1.638], [1.273, 1.877, 1.922], [13.575, 9.722, 2.682], [10.578, 1.269, 9.948], [13.54, 2.855, 11.712], [5.645, 12.902, 11.418], [12.097, 8.892, 9.395], [2.268, 8.803, 9.158], [1.055, 1.788, 7.962], [11.935, 6.503, 8.769], [11.409, 0.017, 3.088], [7.013, 11.245, 12.669], [6.733, 10.654, 8.473], [7.112, 1.87, 6.592], [11.156, 2.335, 6.421], [11.17, 4.427, 4.987], [3.622, 3.036, 12.768], [9.655, 6.897, 7.758], [4.048, 10.068, 4.437], [11.053, 9.557, 5.201], [0.268, 9.306, 7.682], [1.493, 5.521, 6.839], [1.697, 1.588, 13.018], [5.36, 3.726, 9.489]], "In": [[9.707, 7.306, 13.359], [13.157, 6.476, 0.948], [6.151, 7.315, 2.435], [1.142, 12.142, 4.772], [4.938, 1.159, 3.445], [3.015, 7.966, 12.943], [7.671, 9.395, 6.234], [5.297, 1.065, 13.388], [8.487, 10.954, 2.846], [8.925, 4.25, 11.424], [12.645, 9.221, 12.057], [6.4, 6.516, 12.44], [7.523, 4.072, 1.784], [2.843, 5.694, 2.282], [2.132, 12.479, 12.432], [4.142, 11.094, 1.942], [6.502, 5.122, 5.644], [9.476, 12.318, 12.716]], "S": [[3.62, 13.574, 1.575], [10.468, 9.922, 13.063], [4.253, 6.144, 4.858], [6.395, 7.214, 7.211], [8.531, 6.695, 11.02], [11.937, 6.647, 12.323], [10.535, 1.014, 12.174], [6.58, 11.772, 1.257], [0.485, 8.914, 0.673], [7.448, 8.246, 0.479], [1.21, 8.023, 10.99], [3.746, 8.064, 1.926], [6.35, 12.889, 4.546], [0.548, 11.844, 2.321], [4.663, 7.547, 11.155], [6.475, 3.623, 11.483], [3.564, 10.592, 13.097], [8.051, 3.843, 7.169], [9.456, 4.621, 0.279], [9.683, 11.734, 9.983], [6.837, 1.684, 1.75], [10.67, 3.5, 9.868], [5.347, 2.783, 5.448], [3.106, 0.062, 5.273], [1.956, 9.878, 5.291], [9.698, 7.692, 5.546], [1.842, 5.707, 13.552], [9.614, 13.022, 1.811], [13.227, 11.867, 12.099], [3.007, 3.133, 2.649], [6.788, 9.391, 3.887], [2.255, 12.413, 9.894], [9.538, 11.216, 5.242], [5.45, 5.235, 0.914], [7.799, 5.802, 3.62], [0.556, 6.259, 3.456], [12.857, 12.778, 6.29], [10.873, 7.278, 2.208]]}}, "run_times": ["melt and quench on a learned NEP in LAMMPS, and an anneal on PET-MAD-S 1.6, 6 runs (100 atoms): 1,278 to 1,585 s each on 4 vCPUs (AMD EPYC).", "r²SCAN+rVV10 relaxation in VASP, 6 runs (100 atoms): 429 to 705 s each on 16 vCPUs (AMD EPYC, Intel Xeon).", "r²SCAN response to a field in VASP, 3 runs (100 atoms): 905 to 2,712 s each on 16 vCPUs (AMD EPYC, Intel Xeon).", "r²SCAN+rVV10 force constants in VASP, 3 runs (100 atoms): 357 to 730 s each on 16 vCPUs (AMD EPYC, Intel Xeon).", "r²SCAN+rVV10 elastic constants in VASP, 6 runs (100 atoms): 581 to 880 s each on 16 vCPUs (AMD EPYC, Intel Xeon).", "HSE06 levels in VASP, 4 runs (100 atoms): 97 to 177 s each on 16 vCPUs (AMD EPYC, Intel Xeon).", "r²SCAN optical spectrum in VASP, 4 runs (100 atoms): 316 to 783 s each on 16 vCPUs (AMD EPYC, Intel Xeon).", "r²SCAN response to a field in VASP, with no result: 5,834 s on 16 vCPUs (AMD EPYC)."]}